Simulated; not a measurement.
{"formula": "Dy4Si3S12", "space_group": "P2_1/c", "property": "orbital make-up of the electronic states", "method": {"name": "r²SCAN, with Löwdin's projections of the states", "program": "our DFT code", "known_error": "In our tests on 61 crystals, our DFT code and VASP agreed within 0.05 eV on a centre and 1 point on a share nine times in ten, but another choice of orbitals often changes a share by 10 to 60% of itself, and typically moves a centre by 0.1 eV, or by 0.3 for an early metal's d and 0.7 for a metal's p."}, "notes": ["Our DFT code projects the states on free atoms' orbitals, made orthogonal by Löwdin's method, and our own script averages over energy, so counts and shares are approximate.", "A shell's centre is the mean energy of the middle 80% of its filled states, over all its element's atoms, and its marks are the means around their 10% and 90% points. Its count includes its share of the bonds, so a formally empty shell has one too.", "Energies are from the valence-band top, and states are counted down to −17 eV. A shell may have gaps between its marks, so its centre is a mean and needn't be a level. Weight in a distant band can pull a mark far out, and the centre too.", "The shares of the highest filled and the lowest empty state are means over any states that are degenerate with them. Those within 0.3 eV can differ, since a flatter band nearby can outweigh that state.", "The rest of the states lies in shells that aren't named, such as most elements' outer s, or in no orbital, as between the atoms. Most metals' empty p shells aren't projected on, so their neighbours' counts and shares take in part of that weight.", "The d shell of Dy is wide enough to take in part of the neighbours' states, so its weight in the filled states can be too high.", "The remaining notes are on the crystal's structure and ground state.", "Dy is calculated as trivalent, with its 4f electrons held in the core, so their moment and levels are left out. Its PAW file is pslibrary's, regenerated with an added f projector that was set by agreement with VASP.", "The gap in r²SCAN is usually too narrow, but the 4f levels that are left out, above all Pr's and Tb's, can really lie inside a wide gap, and make the real one narrower still."], "caution": "The crystal's structure or ground state is in some doubt; see the notes after the results.", "values": {"filled_shells": {"Dy 5d": {"electrons_per_atom": 1.7, "centre_eV": null, "lower_mark_eV": null, "upper_mark_eV": -0.8}, "Si 3p": {"electrons_per_atom": 2.2, "centre_eV": null, "lower_mark_eV": null, "upper_mark_eV": -2.8}, "S 3p": {"electrons_per_atom": 4.7, "centre_eV": -2.26, "lower_mark_eV": -4.8, "upper_mark_eV": -0.6}}, "shares_within_0.3_eV_of_the_valence_band_top_percent": {"S 3p": 91, "Dy 5d": 6, "Si 3p": 1, "the rest": 3}, "shares_within_0.3_eV_of_the_conduction_band_bottom_percent": {"Dy 5d": 70, "S 3p": 13, "Si 3p": 2, "the rest": 15}, "shares_of_the_highest_filled_state_percent": {"S 3p": 91, "Dy 5d": 6, "the rest": 3}, "shares_of_the_lowest_empty_state_percent": {"Dy 5d": 70, "S 3p": 11, "Si 3p": 2, "the rest": 17}}, "structure": {"cell": {"a": 9.871, "b": 11.021, "c": 17.142, "beta": 110.85}, "sites": [["Dy", "4e", 0.0163, 0.0175, 0.1254], ["Dy", "4e", 0.1047, 0.6255, 0.1335], ["Dy", "4e", 0.3153, 0.6504, 0.9411], ["Dy", "4e", 0.4701, 0.2372, 0.2898], ["Si", "4e", 0.0252, 0.2155, 0.7331], ["Si", "4e", 0.2576, 0.6192, 0.56], ["Si", "4e", 0.3988, 0.0514, 0.6183], ["S", "4e", 0.0657, 0.543, 0.8138], ["S", "4e", 0.097, 0.742, 0.4869], ["S", "4e", 0.106, 0.2117, 0.8641], ["S", "4e", 0.1575, 0.6644, 0.3136], ["S", "4e", 0.1832, 0.0557, 0.0265], ["S", "4e", 0.1887, 0.22, 0.1918], ["S", "4e", 0.1919, 0.0242, 0.5256], ["S", "4e", 0.2647, 0.6526, 0.684], ["S", "4e", 0.3816, 0.5241, 0.2293], ["S", "4e", 0.4463, 0.064, 0.4064], ["S", "4e", 0.4592, 0.6572, 0.553], ["S", "4e", 0.4789, 0.2282, 0.6279]], "relaxed_in": "r²SCAN", "starting_structure": "a measured one from the Crystallography Open Database"}, "ground_state": {"method": "r²SCAN", "program": "our DFT code", "energy_above_hull_meV_per_atom": 0, "magnetic_order_without_4f_moments": "none"}, "notes_on_the_results": {"notes": ["Part of Dy 5d lies far down, among the s bands, which pull its lower mark down to −11.9 eV, and can pull its centre too, which comes out at −3.44 eV, so neither is given as a value.", "Part of Si 3p lies far down, among the s bands, which pull its lower mark down to −12.4 eV, and can pull its centre too, which comes out at −6.87 eV, so neither is given as a value.", "The remaining notes are on the crystal's structure and ground state.", "Learned potentials relaxed some other structures of this formula and put them higher, and DFT didn't calculate them, so one may still be lower."]}, "run_times": {"this_property": ["Our DFT code, r²SCAN single point with density of states (76 atoms, 3×3×3 k-mesh, 120-point k-mesh for the density of states): 16 min on 16 vCPUs (Intel Xeon)."]}}